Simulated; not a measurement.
{"material": "amorphous As₃₉S₄₀Se₂₁", "family": "selector and phase-change alloys", "design": {"base": "Se", "second": "As", "second_percent": 39, "third": "S", "third_percent": 40, "fourth": null, "fourth_percent": 0}, "nominal_atomic_percent": {"As": 39.0, "S": 40.0, "Se": 21.0}, "method": "One cell of this glass, which learned potentials quenched from the melt and DFT then relaxed. One cell's values scatter about the glass's. The melts were cooled under a load, which was chosen to bring six trial glasses near their measured densities. So fast a quench leaves more disorder than a real glass has, and the composition may really crystallise or unmix. VASP then calculated the cells in r²SCAN+rVV10 at one k-point, without spin. A cell counts as relaxed if no force is over 0.15 eV/Å. A learned potential proposes how the ions follow a strain or a field, and directions in which it slides are pinned. That can leave one cell's modulus a fifth too high. The moduli are Voigt's averages, an upper bound. Neighbours are counted within 0.4 Å of the sum of their covalent radii but not across four-membered rings, and their means are over the atoms. The mean bond length averages each kind of bond's median. The formation energy is from the elements' crystals and molecules, whose runs had their own cutoff and k-meshes, with no correction. The electrons' responses are plain r²SCAN's. The spectrum is of independent electrons on a finer mesh, with the empty bands raised by HSE06's shift. Tauc's line is fitted where α is 100,000 to 400,000 per cm. The index is at 1550 nm, from that spectrum alone. The index leaves out the defects' absorption, below the Tauc gap or under 0.25 eV in r²SCAN. A nearly gapless cell's index can be a fifth from the others'.", "check_against_measurements": {"summary": "Against measurements on chalcogenide films and glasses, this method's mean error, and its root-mean-square error in a change, were: density 3% low and 4% (32 cases, and 1 with no value); Young's modulus 14% low and 20% (32 cases); index 7% high and 11% (18 cases); dielectric constant κ 4% high and 24% (8 cases, and 2 with no value); Tauc gap 22% low and 29% (27 cases). Over amorphous materials of all sorts, they were 1% high and 2% for 50 bond lengths, and 1% high and 13% for 53 coordination numbers. Between like materials the Tauc gap did no better than predicting no change. There were too few cases to judge dielectric constant κ. No formation energy or thermal conductivity was compared.", "properties": {"density": {"bar": "met", "least_change_taken_as_resolved": "10%"}, "Young's modulus": {"bar": "missed, with an error in a change of 20%, against a bar of 13% and 44% for predicting no change", "least_change_taken_as_resolved": "22%"}, "refractive index": {"bar": "missed, with an error in a change of 11%, against a bar of 3.5% and 22% for predicting no change", "least_change_taken_as_resolved": "13%"}, "mean bond length": {"bar": "missed, with an error in a change of 2.7% among films, against a bar of 2% and 22% for predicting no change", "least_change_taken_as_resolved": "4%"}, "mean coordination number": {"bar": "missed, with an error in a change of 13% (15% among films), against a bar of 10% and 69% for predicting no change", "least_change_taken_as_resolved": "17%"}}, "failed": {"Tauc gap, between like materials": "an error in a change of 29%, against a bar of 9% and 24% for predicting no change"}}, "atoms_in_the_cell": {"As": 38, "S": 39, "Se": 21}, "density_g_per_cm3": 3.572, "youngs_modulus_gpa": 16.899, "mean_coordination": 2.388, "mean_bond_length_angstrom": 2.327, "formation_energy_ev_per_atom": -0.072, "static_dielectric_constant": 8.965, "refractive_index": 2.551, "tauc_gap_ev": 1.982, "bulk_modulus_gpa": 12.221, "shear_modulus_gpa": 6.655, "electronic_dielectric_constant": 6.363, "hse06_gap_between_levels_at_gamma_ev": 2.138, "failures": [], "structure_from_the_learned_potential": {"cubic_cell_side_angstrom": 13.946, "positions_angstrom": {"As": [[10.12, 1.599, 2.145], [13.218, 4.775, 4.671], [2.671, 8.565, 1.721], [0.22, 9.877, 12.781], [8.356, 0.26, 13.079], [1.559, 1.145, 1.111], [9.044, 11.672, 2.482], [5.116, 9.551, 13.066], [12.73, 4.736, 1.429], [5.744, 11.539, 9.833], [3.447, 2.989, 13.372], [1.149, 13.384, 7.053], [1.552, 13.905, 3.989], [9.192, 10.346, 9.671], [9.265, 5.274, 11.909], [12.894, 5.373, 9.656], [11.445, 9.142, 0.284], [4.32, 12.973, 7.164], [5.89, 5.975, 8.587], [2.952, 6.004, 5.828], [7.373, 12.153, 5.556], [10.31, 6.435, 3.411], [7.498, 8.845, 6.959], [13.819, 0.404, 10.257], [10.504, 1.887, 5.45], [2.586, 13.571, 12.119], [2.563, 10.328, 4.506], [3.446, 3.805, 8.409], [7.982, 3.819, 3.171], [11.828, 13.433, 7.65], [11.743, 9.248, 6.625], [9.372, 4.094, 8.427], [11.701, 9.504, 3.363], [0.394, 3.52, 12.011], [2.761, 9.809, 10.531], [0.891, 7.957, 8.174], [5.079, 5.831, 3.238], [6.614, 4.905, 0.015]], "S": [[7.476, 8.924, 9.225], [5.722, 3.642, 3.294], [13.238, 9.634, 8.242], [4.826, 13.535, 9.334], [4.45, 8.447, 11.207], [2.862, 1.859, 11.492], [7.472, 6.51, 12.589], [8.272, 3.908, 10.387], [11.732, 13.475, 9.912], [6.037, 13.931, 6.073], [9.486, 6.347, 8.358], [1.122, 12.736, 9.243], [13.492, 6.257, 2.957], [11.048, 5.174, 5.161], [9.429, 9.681, 3.557], [12.453, 10.801, 5.08], [2.651, 1.68, 3.027], [11.96, 10.938, 1.618], [0.768, 3.992, 9.806], [5.847, 7.315, 6.72], [9.936, 0.696, 7.306], [3.186, 13.706, 0.323], [1.994, 4.721, 13.061], [10.511, 5.202, 1.479], [3.659, 5.94, 9.142], [6.028, 10.515, 6.416], [2.942, 0.828, 6.91], [2.721, 9.316, 8.314], [2.881, 5.427, 3.618], [1.031, 8.489, 11.197], [0.272, 13.466, 12.346], [9.655, 12.342, 13.042], [1.135, 9.828, 2.799], [8.143, 6.013, 3.849], [8.186, 0.61, 1.35], [11.928, 9.989, 12.202], [3.171, 10.183, 0.133], [0.277, 13.526, 2.134], [1.995, 4.153, 6.651]], "Se": [[10.697, 0.022, 3.87], [4.716, 6.153, 0.823], [1.037, 7.567, 5.774], [6.774, 11.844, 3.226], [5.627, 3.938, 7.322], [8.17, 2.481, 5.201], [11.614, 3.443, 8.936], [4.331, 9.062, 3.452], [12.974, 2.959, 3.054], [13.522, 1.253, 7.16], [10.222, 1.743, 12.631], [10.061, 10.825, 7.443], [12.726, 5.348, 12.045], [7.977, 12.421, 9.477], [10.217, 6.925, 10.358], [3.443, 12.445, 3.727], [8.518, 10.839, 0.219], [13.68, 8.067, 0.344], [5.523, 11.828, 12.242], [5.488, 3.634, 12.243], [11.681, 1.048, 0.389]]}}, "structure_relaxed_by_dft": {"cubic_cell_side_angstrom": 13.883, "positions_angstrom": {"As": [[10.084, 1.64, 2.079], [13.083, 4.839, 4.863], [2.69, 8.499, 1.697], [0.173, 9.659, 12.648], [8.693, 0.379, 12.755], [1.501, 1.127, 1.168], [9.078, 11.742, 2.278], [5.115, 9.548, 12.996], [12.737, 4.608, 1.586], [5.731, 11.54, 9.791], [3.336, 3.056, 13.327], [1.201, 13.345, 7.082], [1.634, 13.813, 4.065], [9.239, 10.281, 9.52], [9.206, 5.427, 12.008], [12.658, 5.336, 9.568], [11.431, 8.929, 0.333], [4.384, 12.971, 7.111], [5.696, 6.078, 8.641], [2.909, 5.89, 5.814], [7.382, 12.117, 5.366], [10.262, 6.442, 3.403], [7.431, 8.796, 6.833], [13.655, 0.364, 10.256], [10.468, 1.909, 5.487], [2.506, 13.534, 12.065], [2.707, 10.269, 4.488], [3.332, 3.764, 8.446], [7.953, 3.85, 3.281], [11.821, 13.309, 7.568], [11.814, 9.267, 6.46], [9.113, 3.676, 8.685], [11.685, 9.569, 3.317], [0.297, 3.606, 11.956], [2.719, 9.746, 10.504], [0.947, 7.916, 8.114], [5.016, 5.765, 3.267], [6.519, 4.928, 13.851]], "S": [[7.487, 8.892, 9.107], [5.698, 3.595, 3.309], [13.173, 9.551, 8.195], [4.91, 13.579, 9.271], [4.491, 8.454, 11.116], [2.703, 1.902, 11.458], [7.271, 6.569, 12.468], [8.365, 3.679, 10.822], [11.678, 13.169, 9.851], [6.075, 0.018, 5.958], [8.936, 5.907, 8.381], [1.236, 12.777, 9.286], [13.442, 6.201, 3.067], [10.901, 5.277, 5.254], [9.409, 9.822, 3.487], [12.497, 10.904, 4.979], [2.648, 1.671, 3.054], [11.983, 10.861, 1.487], [0.66, 4.008, 9.752], [5.678, 7.362, 6.726], [9.898, 0.606, 7.267], [3.132, 13.659, 0.32], [1.908, 4.816, 12.978], [10.507, 5.114, 1.554], [3.442, 5.921, 9.117], [6.014, 10.494, 6.223], [2.997, 0.865, 6.821], [2.728, 9.324, 8.267], [2.817, 5.362, 3.598], [1.055, 8.301, 11.086], [0.202, 13.368, 12.329], [9.92, 12.316, 12.876], [1.206, 9.739, 2.835], [8.065, 6.1, 3.757], [8.223, 0.688, 1.035], [11.805, 9.568, 12.103], [3.133, 10.116, 0.062], [0.277, 13.447, 2.263], [1.951, 4.024, 6.602]], "Se": [[10.446, 0.07, 3.876], [4.588, 6.073, 0.845], [1.066, 7.539, 5.715], [6.784, 11.948, 3.017], [5.58, 3.952, 7.5], [8.16, 2.684, 5.404], [11.465, 3.319, 8.89], [4.422, 9.001, 3.362], [12.888, 2.936, 3.32], [13.475, 1.256, 7.163], [10.65, 1.846, 12.611], [10.028, 10.754, 7.262], [12.539, 5.44, 11.964], [7.984, 12.349, 9.384], [10.023, 6.731, 10.102], [3.532, 12.379, 3.648], [8.6, 10.892, 0.01], [13.698, 7.926, 0.403], [5.509, 11.843, 12.182], [5.341, 3.666, 12.143], [11.827, 0.986, 0.553]]}}, "run_times": ["melt and quench on a learned NEP in LAMMPS, and an anneal on PET-MAD-S 1.6, 6 runs (98 to 102 atoms): 779 to 1,226 s each on 4 vCPUs (AMD EPYC, Intel Xeon).", "r²SCAN+rVV10 relaxation in VASP, 6 runs (98 to 102 atoms): 413 to 1,302 s each on 16 vCPUs (AMD EPYC, Intel Xeon).", "r²SCAN response to a field in VASP, 4 runs (98 to 102 atoms): 949 to 1,928 s each on 16 vCPUs (AMD EPYC, Intel Xeon).", "r²SCAN+rVV10 force constants in VASP, 4 runs (98 to 102 atoms): 506 to 708 s each on 16 vCPUs (AMD EPYC, Intel Xeon).", "r²SCAN+rVV10 elastic constants in VASP, 6 runs (98 to 102 atoms): 616 to 1,120 s each on 16 vCPUs (AMD EPYC, Intel Xeon).", "HSE06 levels in VASP, 4 runs (98 to 102 atoms): 138 to 269 s each on 16 vCPUs (AMD EPYC).", "r²SCAN optical spectrum in VASP, 4 runs (98 to 102 atoms): 492 to 813 s each on 16 vCPUs (AMD EPYC)."]}